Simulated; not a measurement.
{"formula": "ZnPt3O6", "space_group": "Cmmm", "property": "point defect", "of": {"defect": "interstitial H"}, "method": {"name": "DD-RSH-CAM supercell at one k-point, with the atoms held where r²SCAN left them after a search in PBEsol, and corrected for its size", "program": "VASP 6.6.1, with our DFT code for the band gap and the permittivities, and pydefect 0.10.1 for the correction", "known_error": "Hydrogen's levels were 0.13 eV from measured ones on average in eight semiconductors."}, "notes": ["Charges from +1 to −1 were calculated, in a supercell of 80 atoms whose images lie 9.5 Å apart. There, at one mean-value k-point, away from Γ, VASP relaxed 13 defect structures with PBEsol, and then, with r²SCAN, the best at each charge that the defect held. A relaxation stops, often at its first step in the second functional, once it is predicted to gain under 4 meV more in the first or 8 meV in the second, and that gain is counted. One that runs out of steps may have up to 50 meV left. The size correction (after Kumagai and Oba) uses a static permittivity of 13.4 to 19.5 by axis.", "Only its likeliest places were calculated, so a lower one may have been missed. Only the nearest neighbours are listed, so longer bonds may be left out.", "The remaining notes are on the crystal's structure and ground state.", "The gap of an oxide of Zn, Cd, In or tetravalent Sn in r²SCAN is often half the real one."], "caution": "Some of these results are doubtful; see the notes after them.", "structure": {"cell": {"a": 7.112, "b": 9.937, "c": 3.173}, "sites": [["Zn", "2a", 0, 0, 0], ["Pt", "2b", 0.5, 0, 0], ["Pt", "4f", 0.25, 0.25, 0.5], ["O", "4j", 0, 0.1493, 0.5], ["O", "8p", 0.211, 0.3722, 0]], "relaxed_in": "r²SCAN", "starting_structure": "a calculated one from the Materials Project"}, "values": {"host_band_gap_eV": 1.36, "stable_charges": [1, 0], "transition_levels": [{"charges": "+1/0", "above_valence_band_eV": null, "below_conduction_band_eV": null}]}, "ground_state": {"method": "r²SCAN", "program": "our DFT code", "energy_above_hull_meV_per_atom": 0, "magnetic_order": "none"}, "notes_on_the_results": {"notes": ["VASP then ran DD-RSH-CAM on two of the defect's structures and on the perfect cell, with the atoms held. Those are the states that were stable in r²SCAN or might become so, and the hybrid hasn't tested any other charge. The valence-band top is the perfect cell's highest level, moved by r²SCAN's step from its k-point to the true top, and the gap of 1.4 eV is DD-RSH-CAM's by our DFT code. These values leave out spin–orbit coupling, which narrows the ground state's gap by 0.07 eV. DD-RSH-CAM's share of exact exchange falls from 100% at short range to 9% at long range, which is the inverse of the crystal's electronic permittivity, and is half way between at 0.3 Å. Where a band edge is made of d levels whose shell isn't full, DD-RSH-CAM's gap can be far too wide: by 1 to 3 eV in the monoxides from MnO to NiO (Liu et al., 2020, J. Phys.: Condens. Matter 32, 015502). In our tests it is 0.7 eV too wide in TiO₂, whose shell is empty, and in LiCoO₂, whose cobalt has no moment, it is 6.5 eV where HSE06 gives 4.2.", "A carrier is widely spread in the hybrid. In so small a cell its exchange with itself and the size correction then make its level too deep, so that isn't settled.", "As the Fermi level rises through the gap, the defect's charge goes from +1 to 0. (+1/0) isn't settled, and came out 1.08 eV above the valence-band top and 0.27 eV below the conduction-band bottom. No negative state was found to be stable in the gap.", "Counting from the valence-band top, the study from r²SCAN's energies, in HSE06's gap of 1.2 eV, has (+1/0) shallow, about 0.04 eV from the conduction-band bottom by a hydrogen-like model.", "At a charge of +1, it has 2 Pt at 1.68 Å. At a charge of 0, with one unpaired electron and 55% of the atoms' spin on six Pt, it has 2 Pt at 1.69 Å.", "At a charge of 0 a carrier has a wide orbital, which in so small a cell gains up to 0.18 eV too much by exchange with itself, so it may be bound that much less."]}, "run_times": {"this_property": ["Our DFT code, r²SCAN DFPT permittivity and Born charges with their ground state (10 atoms, 336 k-points, 1,344-point k-mesh for the density and further k-points of its own for the field's response): 2.6 min on 16 vCPUs (AMD EPYC).", "Our DFT code, RPA@r²SCAN dielectric matrix at one q-point with its ground state (10 atoms, 9 k-points, 1,006 empty bands, 150 eV screening cutoff): 12 s on 16 vCPUs (AMD EPYC).", "Our DFT code, DD-RSH-CAM single point (10 atoms, 150 k-points): 55 s on 16 vCPUs (AMD EPYC).", "Our DFT code, DD-RSH-CAM's screened stand-in single point with band energies (10 atoms, 150 k-points, bands at 4 k-points): 1.7 min on 16 vCPUs (AMD EPYC).", "Our DFT code, r²SCAN single point (10 atoms, 105 k-points): 8 s on 4 vCPUs (AMD EPYC).", "Our DFT code, HSE06 single point with band energies (10 atoms, 150 k-points, bands at 4 k-points): 80 s on 16 vCPUs (AMD EPYC).", "Our DFT code, r²SCAN single point with band energies (10 atoms, 150 k-points, bands at 4 k-points): 10 s on 4 vCPUs (AMD EPYC).", "Our DFT code, r²SCAN DFPT Γ-point phonons, permittivity and Born charges with their ground state (10 atoms, 336 k-points, 1,344-point k-mesh for the density and further k-points of its own for the field's response): 2.2 min on 16 vCPUs (AMD EPYC).", "pydefect, finite-size charge corrections, 14 runs: 2 to 4 s each on 4 vCPUs, summing to 30 s.", "Its runs, timed or not, include those on the perfect crystal, and the semilocal search for the defect's structures."]}}